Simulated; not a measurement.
{"formula": "CaPtSi", "space_group": "P2_1/c", "property": "electric field gradients and quadrupole couplings", "method": {"name": "r²SCAN", "program": "dft", "known_error": "These runs use's own PAW data, which differ from the ground state's."}, "notes": ["The gradients are for atoms at rest. Vzz is the tensor's principal value of largest size. A coupling is the size of eQVzz/h, for the isotope's tabulated quadrupole moment Q (Stone, IAEA, INDC(NDS)-0833, 2021).", "Spin–orbit coupling is left out, which can move the gradients at and beside Pt. In our tests it moved some heavy elements' by next to nothing, and Bi's in Bi₂Se₃ by over half.", "We haven't compared a gradient at Pt with measurement, so the known error doesn't cover it.", "The remaining notes are on the crystal's structure and ground state.", "A real form can lie above another if it is made at high pressure or temperature. DFT can also misrank two forms, as r²SCAN puts rutile above anatase, and hcp Co above bcc."], "caution": "Some of these results are doubtful; see the notes after them.", "structure": {"cell": {"a": 5.935, "b": 5.9, "c": 7.699, "beta": 117.79}, "sites": [["Ca", "4e", 0.2039, 0.1299, 0.3868], ["Pt", "4e", 0.3759, 0.6078, 0.3095], ["Si", "4e", 0.2381, 0.6221, 0.5556]], "relaxed_in": "r²SCAN", "starting_structure": "a calculated one from the Materials Project"}, "values": {"sites": {"Ca": {"Vzz_1e21_V_per_m2": -1.3, "asymmetry": 0.44, "isotope": "43Ca", "quadrupole_coupling_size_MHz": 1.28, "highest_NQR_line_MHz": 0.27}, "Pt": {"Vzz_1e21_V_per_m2": 33.8, "asymmetry": 0.13, "Vzz_axis": "at 76° to its shortest bond (to Si)"}, "Si": {"Vzz_1e21_V_per_m2": -3.36, "asymmetry": 0.74}}}, "ground_state": {"method": "r²SCAN", "program": "dft", "energy_above_hull_meV_per_atom": 23, "magnetic_order": "none"}, "notes_on_the_results": {"notes": ["Among the atoms of Pt, Vzz lies along 2 different directions.", "By Löwdin's projections in the DFT code, Pt's d orbitals hold 9.04 electrons, and dxy + dx²−y² − (dxz + dyz)/2 − dz² is −0.24, with z along the axis of Vzz. These counts move charge from anions to cations, so they compare only between sites with like neighbours, and to about 0.03 electron. A positive imbalance makes Vzz more positive, but uneven p orbitals, which aren't counted, often outweigh it.", "The gradient at Pt is what is left of large parts that cancel.", "At Ca and Si, a coarser mesh of k-points may change the gradient by up to a quarter, or by 0.04 × 10²¹ V/m² where it is small.", "The remaining notes are on the crystal's structure and ground state.", "The crystal lies 23 meV per atom above another structure of this formula, one from the Materials Project in space group P2_13."]}, "run_times": {"this_property": ["r²SCAN single point with electric field gradients (12 atoms, 810 k-points): 94 s on 4 vCPUs (Intel Xeon).", "r²SCAN single point with electric field gradients on a coarser k-mesh as a check (12 atoms, 392 k-points): 1.8 min on 4 vCPUs (Intel Xeon).", "r²SCAN single point (12 atoms, 392 k-points): 14 s on 16 vCPUs (AMD EPYC).", "Together these used 17 vCPU-minutes."]}}